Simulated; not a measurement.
{"formula": "C2H8Cl2CoN4S2", "space_group": "Cc", "property": "band gap and magnetic moments under pressure", "method": {"name": "r²SCAN+rVV10, from cells of slightly less and more volume with the shape and atoms relaxed, at 0 K", "program": "dft", "known_error": "In our tests of r²SCAN on nine mostly stiff crystals without moments, the gap's dE/d ln V was on average 1.0 eV from the measured one and its dE/dP 7 meV per GPa, though a soft crystal's error per GPa can be many times that, and those tests say nothing of a magnet's slopes."}, "notes": ["Its molecules, chains or layers are only weakly bound to one another, so the modulus, and any slope per GPa, is rough.", "The remaining notes are on the crystal's structure and ground state.", "Without a U, the gap in r²SCAN+rVV10 of a compound with moments on an open d shell can be several times too narrow.", "r²SCAN+rVV10 can choose the wrong magnetic order, or give one to a crystal that really has none."], "caution": "Some of these results are doubtful; see the notes after them.", "structure": {"cell": {"a": 8.205, "b": 11.167, "c": 10.724, "beta": 103.46}, "sites": [["Co", "4a", -0.0094, 0.1798, -0.0009], ["C", "4a", 0.1113, 0.2453, 0.526], ["C", "4a", 0.3364, 0.0359, 0.0796], ["N", "4a", 0.0027, 0.1868, 0.577], ["N", "4a", 0.0672, 0.2793, 0.404], ["N", "4a", 0.288, -0.0018, 0.458], ["N", "4a", 0.4937, 0.0166, 0.1427], ["H", "4a", 0.0337, 0.1593, 0.6692], ["H", "4a", 0.0387, 0.4439, 0.7288], ["H", "4a", 0.0752, 0.4748, 0.0994], ["H", "4a", 0.1655, 0.0053, 0.9118], ["H", "4a", 0.1481, 0.3279, 0.3659], ["H", "4a", 0.3677, 0.044, 0.4159], ["H", "4a", 0.3834, 0.3289, 0.0265], ["H", "4a", 0.4524, 0.2396, 0.8482], ["S", "4a", 0.1988, 0.1021, 0.1577], ["S", "4a", 0.3058, 0.2798, 0.6209], ["Cl", "4a", 0.1083, 0.3378, 0.9208], ["Cl", "4a", 0.3841, 0.4392, 0.331]], "relaxed_in": "r²SCAN+rVV10", "starting_structure": "a calculated one from the Materials Cloud three-dimensional crystals database, as copied in the data set Massive Atomic Diversity"}, "values": {"gap_slope_with_pressure_meV_per_GPa": -39.4, "gap_slope_with_log_volume_eV": 0.54, "least_direct_gap_slope_with_log_volume_eV": 0.8, "log_moment_slope_with_log_volume": 0.01, "hydrostatic_bulk_modulus_GPa": 13.8}, "ground_state": {"method": "r²SCAN+rVV10", "program": "dft", "energy_above_hull_meV_per_atom": 115, "band_gap_eV": 1.72, "magnetic_order": "ferromagnetic", "kind_of_order_is_decided_in_this_method": false}, "notes_on_the_results": {"notes": ["With 2% less and more volume (steps of 0.02 in ln V), and the shape and atoms relaxed, in the same magnetic order, the pressure changes by +0.30 and −0.26 GPa, which is a bulk modulus of 13.8 GPa. Each 1% of volume changes a by −0.04%, b by 0.80% and c by 0.22%, and the angles too.", "The r²SCAN+rVV10 gap changes by −11 meV when squeezed and by +11 meV when stretched, so dE/d ln V is 0.54 eV and dE/dP is −39.4 meV per GPa.", "The least direct gap changes by −16 meV when squeezed and by +16 meV when stretched, so its dE/d ln V is 0.80 eV and its dE/dP is −57.9 meV per GPa.", "The integral of the spin density's size, which is 0.16 μB per atom, changes by −0.02% when squeezed and by +0.01% when stretched, so d ln m/d ln V is 0.01. The net moment doesn't change.", "A slope of under 1 eV in the volume is within the method's error, so even its sign is unsure.", "The remaining notes are on the crystal's structure and ground state.", "The magnetic order is undecided, since the lowest states are too close to rank with confidence.", "The gap depends on the order: in r²SCAN+rVV10 and on the same k-points, another state, with opposed spins and no net moment, has a gap that is 0.09 eV wider."]}, "run_times": {"this_property": ["r²SCAN+rVV10 relaxation in a fixed cell, 7 runs (38 atoms, 96 k-points, spin-polarised): from 52 s (1 step) to 4.2 min (6 steps) on 16 vCPUs (Intel Xeon), summing to 19 min.", "r²SCAN+rVV10 single point with band energies, 3 runs (38 atoms, 96 k-points, bands at 50 k-points, spin-polarised): 72 to 97 s each on 16 vCPUs (Intel Xeon), summing to 4.0 min.", "Together these used 6.2 vCPU-hours."]}}